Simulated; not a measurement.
{"formula": "SrZn2P2", "space_group": "P-3m1", "property": "elastic stiffness", "method": {"name": "r²SCAN, from the stresses under strains of about 1% with the atoms relaxed, at 0 K", "program": "dft", "known_error": "In our tests of r²SCAN on semiconductors and insulators without moments, the bulk modulus was typically 6% from the measured one (167 crystals), and the shear modulus 4%, mostly too high (57)."}, "notes": ["The constants are the independent ones, in Voigt's notation, with x along a and y in the plane of a and b.", "The first three moduli are a polycrystal's, as Hill's means of Reuss's and Voigt's bounds, and they give the sound speeds and the Debye temperature. The hydrostatic bulk modulus is a single crystal's, in the limit of zero pressure. The minimum conductivity is Cahill's estimate of what vibrations alone would carry in the same solid fully disordered, at high temperature, and isn't the crystal's.", "An elastically stable crystal can still have unstable vibrations."], "values": {"bulk_modulus_GPa": 70.1, "shear_modulus_GPa": 47.0, "young_modulus_GPa": 115, "poisson_ratio": 0.23, "elastically_stable": true, "elastic_constants_GPa": {"C11": 146, "C12": 33.0, "C13": 34.9, "C33": 134, "C44": 38.7, "C14": 8.2}, "density_g_per_cm3": 4.55, "hydrostatic_bulk_modulus_GPa": 70.1, "bulk_modulus_bounds_GPa": [70.1, 70.2], "shear_modulus_bounds_GPa": [45.7, 48.3], "universal_anisotropy_index": 0.29, "bulk_over_shear_modulus": 1.49, "young_moduli_along_x_y_z_GPa": [130, 130, 120], "linear_compressibilities_along_x_y_z_per_TPa": [4.59, 4.59, 5.08], "longitudinal_sound_speed_km_per_s": 5.4, "transverse_sound_speed_km_per_s": 3.22, "mean_sound_speed_km_per_s": 3.56, "debye_temperature_K": 387, "minimum_lattice_thermal_conductivity_W_per_m_K": 0.88}, "structure": {"cell": {"a": 4.08, "c": 7.101}, "sites": [["Sr", "1a", 0, 0, 0], ["Zn", "2d", "1/3", "2/3", 0.3708], ["P", "2d", "1/3", "2/3", 0.7243]], "relaxed_in": "r²SCAN", "starting_structure": "a calculated one from the Materials Project"}, "ground_state": {"method": "r²SCAN", "program": "dft", "energy_above_hull_meV_per_atom": 0, "magnetic_order": "none"}, "notes_on_the_results": {"notes": ["The remaining notes are on the crystal's structure and ground state.", "At its size, the gap in r²SCAN is typically 20 to 40% too narrow, by our tests, and can be under half the real one."]}, "run_times": {"this_property": ["r²SCAN relaxation in a fixed cell for the elastic constants, 5 runs (5 atoms, 196 k-points): from 5 s (2 steps) to 19 s (5 steps) on 4 vCPUs (AMD EPYC), summing to 70 s."]}}